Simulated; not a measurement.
{"formula": "Mo2Se3S", "space_group": "P-6m2", "property": "refractive index and optical absorption", "method": {"name": "r²SCAN+rVV10 by independent particles, moved to HSE06's gap, without excitons, local fields, phonons or spin–orbit coupling", "program": "dft", "known_error": "In our tests on 54 crystals with direct gaps over 1.2 eV, it missed the refractive index measured below the gap by 3% on average, while Abbe numbers were about a quarter too high, and absorption near the edge was often only half the measured."}, "notes": ["Local fields would lower the index and the absorption most for light polarised perpendicular to its layers. In our tests on four layered semiconductors, that index less the one within the layers was 0.2 to 0.6 too high, so a large birefringence may be half the real one, and a small one many times too small or of the wrong sign."], "caution": "Some of these results are doubtful; see the notes after them.", "values": {"refractive_index_at_long_wavelengths": 3.62, "electronic_permittivity": 13.1, "refractive_index_at_589_nm": 4.48, "refractive_index_at_589_nm_by_polarisation": {"across c": 4.92, "along c": 3.46}, "birefringence_at_long_wavelengths": 0.786, "birefringence_at_589_nm": 1.464, "abbe_number": null, "onset_of_direct_absorption_at_1_per_μm_eV": 1.71, "onset_above_band_gap_eV": 0.98, "onset_of_direct_absorption_at_10_per_μm_eV": 1.97, "direct_absorption_at_589_nm_per_μm": 13, "efficiency_of_an_ideal_solar_cell_0.5_μm_thick_by_direct_absorption_percent": 9.1}, "structure": {"cell": {"a": 3.27, "c": 25.868}, "sites": [["Mo", "1a", 0, 0, 0], ["Mo", "1b", 0, 0, 0.5], ["Mo", "2h", "1/3", "2/3", 0.2456], ["Se", "2g", 0, 0, 0.1811], ["Se", "2g", 0, 0, 0.3102], ["Se", "2h", "1/3", "2/3", 0.4355], ["S", "2h", "1/3", "2/3", 0.059]], "relaxed_in": "r²SCAN+rVV10", "starting_structure": "a calculated one from the Alexandria database"}, "ground_state": {"method": "r²SCAN+rVV10", "program": "dft", "energy_above_hull_meV_per_atom": 9, "magnetic_order": "none"}, "notes_on_the_results": {"notes": ["Every transition is moved up by 0.23 eV, which makes the least direct gap 0.91 eV, as in HSE06. The band gap in HSE06 is 0.73 eV, and without phonons nothing is absorbed between the two.", "The transition across r²SCAN+rVV10's least direct gap, at K, is forbidden or nearly so: its Kane energy 2|p|²/m is under 0.01 eV. The first transition at that point whose mean Kane energy is 1 eV or more lies 0.82 eV higher.", "Direct absorption that is under 1 per μm, but can still matter in a thick piece, begins at the least direct gap of 0.91 eV.", "Some polarisation reaches 1 per μm at 1.70 eV, and at 2.38 eV all of them do, a spread of 0.68 eV. By axis, it is first reached at 1.70 eV across c and 2.38 eV along c.", "Up to 8 eV, the mean ε₂, smoothed, has peaks of 18 at 3.0 eV and 14 at 5.0 eV.", "Light of 589 nm lies above the direct gap, so the index there is the real part of a complex one, which we haven't tested and which can change fast with the wavelength. The mean index rises by 0.1479 from 656 to 486 nm, for an Abbe number of 23.5, which doesn't count, since the crystal absorbs at or near those wavelengths.", "Sunlight (AM1.5G) offers 58.9 mA/cm² above the band gap of 0.73 eV, of which a film 500 nm thick on a mirror, with no reflection at its front, absorbs 23.0 by direct transitions. With only the radiative loss of a perfect absorber with that gap, a film's efficiency would be 9.1%.", "The onsets share the error of HSE06's gap. In our tests on 27 semiconductors to which it gave under 1 eV, HSE06 missed the measured gap by 0.2 eV on average.", "The remaining notes are on the crystal's structure and ground state.", "The crystal's relaxation began in space group P3m1 with 12 atoms in the primitive cell, and ended within 0.03 Å of the higher symmetry of space group P-6m2.", "In r²SCAN+rVV10, a gap as narrow as this crystal's is often half the real one, or less."]}, "run_times": {"this_property": ["HSE06 single point with band energies (12 atoms, 128 k-points, bands at 2 k-points): 97 s on 16 vCPUs (AMD EPYC).", "HSE06 single point (12 atoms, 128 k-points): 73 s on 16 vCPUs (AMD EPYC).", "r²SCAN+rVV10 single point with independent-particle optics, 2 runs (12 atoms, 242 k-points): 53 s (1 k-point for the optics, 38 empty bands) and 11 min (67 empty bands) on 4 vCPUs (AMD EPYC).", "Together these used 93 vCPU-minutes."]}}